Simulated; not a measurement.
{"formula": "Sc3Hf3NbN8", "space_group": "R-3m", "property": "Bader charges", "method": {"name": "r²SCAN, with Bader's analysis of the density", "program": "our DFT code", "known_error": "In our tests on over 100 crystals, our DFT code's and VASP's mean charges of an element differed by 0.01 e in the median, and by about 0.3 e at most, in perchlorates, where our DFT code's match a calculation with all the electrons."}, "notes": ["Sites are numbered by element in the order of the structure's list, and are given only where an element's atoms differ by 0.05 e or more.", "A Bader charge is not an oxidation state: in a salt it's usually smaller, and in an alloy it also counts how the atoms share the space.", "Our own script averages the atoms' charges, and gives any maximum of the density on a bond between two like atoms of a non-metal or metalloid to those atoms.", "Electrons between the atoms, as in an electride, count as an atom's unless the density has a maximum there.", "The values leave out spin–orbit coupling."], "values": {"mean_charges_e": {"Sc": 1.84, "Hf": 2.26, "Nb": 2.32, "N": -1.83}, "charges_of_unlike_sites_e": {"N1": -1.95, "N2": -1.79}, "mean_basin_volumes_Å3": {"Sc": 9.0, "Hf": 10.8, "Nb": 9.5, "N": 13.9}}, "structure": {"cell": {"a": 6.331, "c": 15.558}, "sites": [["Sc", "9d", 0.5, 0, 0.5], ["Hf", "9e", 0.5, 0, 0], ["Nb", "3a", 0, 0, 0], ["N", "6c", 0, 0, 0.2514], ["N", "18h", 0.1591, 0.8409, 0.0769]], "relaxed_in": "r²SCAN", "starting_structure": "a calculated one from the Alexandria database"}, "ground_state": {"method": "r²SCAN", "program": "our DFT code", "energy_above_hull_meV_per_atom": 75, "magnetic_order": "none"}, "run_times": {"this_property": ["Our DFT code, r²SCAN single point with Bader charges (15 atoms, 8×8×8 k-mesh): 57 s on 4 vCPUs (Intel Xeon)."]}}